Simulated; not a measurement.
{"formula": "Ca2MgNi2", "space_group": "Immm", "property": "Bader charges", "method": {"name": "r²SCAN, with Bader's analysis of the density", "program": "our DFT code", "known_error": "In our tests on over 100 crystals, our DFT code's and VASP's mean charges of an element differed by 0.01 e in the median, and by about 0.3 e at most, in perchlorates, where our DFT code's match a calculation with all the electrons."}, "notes": ["A Bader charge is not an oxidation state: in a salt it's usually smaller, and in an alloy it also counts how the atoms share the space.", "Our own script averages the atoms' charges, and gives any maximum of the density on a bond between two like atoms of a non-metal or metalloid to those atoms.", "Electrons between the atoms, as in an electride, count as an atom's unless the density has a maximum there."], "values": {"mean_charges_e": {"Ca": 1.26, "Mg": 1.07, "Ni": -1.79}, "mean_basin_volumes_Å3": {"Ca": 15.2, "Mg": 11.9, "Ni": 31.1}}, "structure": {"cell": {"a": 4.168, "b": 5.65, "c": 8.873}, "sites": [["Ca", "4i", 0, 0, 0.2982], ["Mg", "2b", 0, 0.5, 0.5], ["Ni", "4g", 0, 0.2927, 0]], "relaxed_in": "r²SCAN", "starting_structure": "a calculated one from the Open Quantum Materials Database"}, "ground_state": {"method": "r²SCAN", "program": "our DFT code", "energy_above_hull_meV_per_atom": 39, "magnetic_order": "none"}, "run_times": {"this_property": ["Our DFT code, r²SCAN single point with Bader charges (5 atoms, 864 k-points): 21 s on 4 vCPUs (AMD EPYC)."]}}